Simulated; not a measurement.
{"formula": "EuCrGeO5", "space_group": "Pbam", "property": "orbital make-up of the electronic states", "method": {"name": "r²SCAN+U (U = 1 eV on Cr), with Löwdin's projections of the states", "program": "our DFT code", "known_error": "In our tests on eleven compounds of Cr to Ni, VASP's U, which acts on other orbitals than our DFT code's, gave the d states 1 to 9 points more of the valence edge, in one made the lowest empty state another band's, and moved the d states' centre up by up to 0.4 eV and the anion's p down by up to 0.6 in the five where those were compared, while another choice of orbitals often changes a share by 10 to 60% of itself."}, "notes": ["Our DFT code projects the states on free atoms' orbitals, made orthogonal by Löwdin's method, and our own script averages over energy, so counts and shares are approximate.", "A shell's centre is the mean energy of the middle 80% of its filled states, over all its element's atoms, and its marks are the means around their 10% and 90% points. Its count includes its share of the bonds, so a formally empty shell has one too.", "What a shell has below the lowest energy that is counted, as in the 2s bands of N, O and F, is left out, so its count can be short.", "Energies are from the valence-band top, and states are counted down to −12 eV, or −17 for Ge 4s. A shell may have gaps between its marks, so its centre is a mean and needn't be a level. Weight in a distant band can pull a mark far out, and the centre too.", "The U lowers the filled states of the shell that it acts on and raises the empty ones, so these figures depend on its size.", "The shares of the highest filled and the lowest empty state are means over any states that are degenerate with them. Those within 0.3 eV can differ, since a flatter band nearby can outweigh that state.", "The rest of the states lies in shells that aren't named, such as most elements' outer s, or in no orbital, as between the atoms. Most metals' empty p shells aren't projected on, so their neighbours' counts and shares take in part of that weight.", "The d shell of Eu is wide enough to take in part of the neighbours' states, so its weight in the filled states can be too high.", "These states are calculated without spin–orbit coupling, which would split Eu 4f.", "The remaining notes are on the crystal's structure and ground state.", "r²SCAN puts Eu's filled 4f levels too high, which narrows the gap of a compound of divalent Eu or closes it, and its volume can be 5% too small. It also binds trivalent Eu too weakly, by about 0.6 eV for each Eu atom beyond its usual error, in our test against measurement.", "Beside the open 4f shell of trivalent Ce, Eu or Yb, the gap in r²SCAN+U usually opens at the 4f levels, and was 4 to 8 times too narrow in our tests on five oxides.", "r²SCAN+U can choose the wrong magnetic order, or give one to a crystal that really has none."], "caution": "The crystal's structure or ground state is in some doubt; see the notes after the results.", "values": {"filled_shells": {"Eu 5d": {"electrons_per_atom": 1.1, "centre_eV": -3.82, "lower_mark_eV": -6.0, "upper_mark_eV": -2.0}, "Eu 4f": {"electrons_per_atom": 6.3, "centre_eV": -0.93, "lower_mark_eV": -1.9, "upper_mark_eV": -0.4}, "Cr 3d": {"electrons_per_atom": 4.1, "centre_eV": -2.45, "lower_mark_eV": -5.4, "upper_mark_eV": -0.3}, "Ge 4s": {"electrons_per_atom": 0.6, "centre_eV": -8.39, "lower_mark_eV": -9.0, "upper_mark_eV": -6.1}, "Ge 4p": {"electrons_per_atom": 1.0, "centre_eV": -5.4, "lower_mark_eV": -6.4, "upper_mark_eV": -3.2}, "O 2p": {"electrons_per_atom": 4.9, "centre_eV": -3.49, "lower_mark_eV": -6.2, "upper_mark_eV": -1.6}}, "shares_within_0.3_eV_of_the_valence_band_top_percent": {"Cr 3d": 39, "Eu 4f": 28, "O 2p": 28, "Eu 5d": 1, "the rest": 3}, "shares_within_0.3_eV_of_the_conduction_band_bottom_percent": {"Eu 4f": 73, "O 2p": 13, "Cr 3d": 11, "Eu 5d": 1, "the rest": 2}, "shares_of_the_highest_filled_state_percent": {"Eu 4f": 40, "O 2p": 29, "Cr 3d": 27, "the rest": 2}, "shares_of_the_lowest_empty_state_percent": {"Eu 4f": 86, "O 2p": 7, "Cr 3d": 4, "Eu 5d": 1, "the rest": 1}}, "structure": {"cell": {"a": 7.465, "b": 8.489, "c": 5.753}, "sites": [["Eu", "4g", 0.1477, 0.3272, 0], ["Cr", "4e", 0, 0, 0.255], ["Ge", "4h", 0.1123, 0.6429, 0.5], ["O", "4f", 0, 0.5, 0.2914], ["O", "4g", 0.1591, 0.0552, 0], ["O", "4h", 0.1643, 0.0736, 0.5], ["O", "8i", 0.1031, 0.7843, 0.2594]], "relaxed_in": "r²SCAN+U (U = 1 eV on Cr)", "starting_structure": "a measured one from the Crystallography Open Database"}, "ground_state": {"method": "r²SCAN+U", "program": "our DFT code", "energy_above_hull_meV_per_atom": 0, "magnetic_order": "antiferromagnetic"}, "notes_on_the_results": {"notes": ["The remaining notes are on the crystal's structure and ground state.", "Its Eu has a moment of about 6 μB, which marks it as trivalent, or nearly so. The real trivalent ion has no moment in its ground state, since its orbital moment, which is left out here, cancels its spin. r²SCAN+U also puts its one empty majority-spin 4f level at or just above the Fermi level, which closes any real gap or makes it far too narrow.", "The electrons with a U may settle in several states, and this is the lowest that a search found in this cell."]}, "run_times": {"this_property": ["Our DFT code, r²SCAN+U single point with density of states (64 atoms, 48 k-points, 280-point k-mesh for the density of states, spin-polarised): 10 min on 16 vCPUs (AMD EPYC)."]}}